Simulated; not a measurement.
{"formula": "(NH4)2Pd(C2O4)2·2H2O", "space_group": "P2_1/c", "property": "orbital make-up of the electronic states", "method": {"name": "r²SCAN+rVV10, with Löwdin's projections of the states", "program": "our DFT code", "known_error": "In our tests on 61 crystals, our DFT code and VASP agreed within 0.05 eV on a centre and 1 point on a share nine times in ten, but another choice of orbitals often changes a share by 10 to 60% of itself, and typically moves a centre by 0.1 eV, or by 0.3 for an early metal's d and 0.7 for a metal's p."}, "notes": ["Our DFT code projects the states on free atoms' orbitals, made orthogonal by Löwdin's method, and our own script averages over energy, so counts and shares are approximate.", "A shell's centre is the mean energy of the middle 80% of its filled states, over all its element's atoms, and its marks are the means around their 10% and 90% points. Its count includes its share of the bonds, so a formally empty shell has one too.", "Energies are from the valence-band top, and states are counted down to −12 eV. A shell may have gaps between its marks, so its centre is a mean and needn't be a level. Weight in a distant band can pull a mark far out, and the centre too.", "The shares of the highest filled and the lowest empty state are means over any states that are degenerate with them. Those within 0.3 eV can differ, since a flatter band nearby can outweigh that state.", "The rest of the states lies in shells that aren't named, such as most elements' outer s, or in no orbital, as between the atoms. Most metals' empty p shells aren't projected on, so their neighbours' counts and shares take in part of that weight.", "The remaining notes are on the crystal's structure and ground state.", "In a crystal of molecules, the gap in r²SCAN+rVV10 was typically 35 to 45% narrower than by G₀W₀ in our tests."], "caution": "Some of these results are doubtful; see the notes after them.", "structure": {"cell": {"a": 6.561, "b": 13.879, "c": 6.019, "beta": 107.75}, "sites": [["N", "4e", 0.4286, 0.1502, 0.0203], ["H", "4e", -0.0189, 0.2641, 0.4865], ["H", "4e", 0.1127, 0.1742, 0.4672], ["H", "4e", 0.3009, 0.1885, 0.0443], ["H", "4e", 0.3801, 0.11, 0.8701], ["H", "4e", 0.4604, 0.7009, 0.4889], ["H", "4e", 0.5028, 0.6061, 0.3398], ["Pd", "2a", 0, 0, 0], ["C", "4e", 0.2502, 0.5094, 0.962], ["C", "4e", 0.2672, 0.6091, 0.8559], ["O", "4e", 0.1048, 0.2264, 0.5722], ["O", "4e", 0.1322, 0.0531, 0.3228], ["O", "4e", 0.1704, 0.6176, 0.6352], ["O", "4e", 0.3488, 0.006, 0.6681], ["O", "4e", 0.3708, 0.6726, 0.9813]], "relaxed_in": "r²SCAN+rVV10", "starting_structure": "a measured one from the Crystallography Open Database"}, "values": {"filled_shells": {"N 2p": {"electrons_per_atom": 4.2, "centre_eV": -7.18, "lower_mark_eV": -8.0, "upper_mark_eV": -4.9}, "H 1s": {"electrons_per_atom": 0.4, "centre_eV": -7.4, "lower_mark_eV": -8.2, "upper_mark_eV": -5.6}, "Pd 4d": {"electrons_per_atom": 8.6, "centre_eV": -1.24, "lower_mark_eV": -5.1, "upper_mark_eV": -0.1}, "C 2p": {"electrons_per_atom": 1.9, "centre_eV": -6.97, "lower_mark_eV": -11.4, "upper_mark_eV": -3.1}, "O 2p": {"electrons_per_atom": 4.7, "centre_eV": -3.98, "lower_mark_eV": -7.9, "upper_mark_eV": -1.2}}, "shares_within_0.3_eV_of_the_valence_band_top_percent": {"Pd 4d": 64, "O 2p": 28, "C 2p": 2, "the rest": 5}, "shares_within_0.3_eV_of_the_conduction_band_bottom_percent": {"Pd 4d": 54, "O 2p": 38, "C 2p": 2, "the rest": 7}, "shares_of_the_highest_filled_state_percent": {"Pd 4d": 59, "O 2p": 29, "C 2p": 2, "the rest": 9}, "shares_of_the_lowest_empty_state_percent": {"Pd 4d": 53, "O 2p": 38, "C 2p": 2, "the rest": 7}}, "ground_state": {"method": "r²SCAN+rVV10", "program": "our DFT code", "energy_above_hull_meV_per_atom": 79, "magnetic_order": "none"}, "notes_on_the_results": {"notes": ["What a shell has below the lowest energy that is counted, as in the 2s bands of N, O and F, is left out, so its count can be short. That limit may run through a band here, so the marks and centres of C 2p may depend on it.", "The remaining notes are on the crystal's structure and ground state.", "Its volume ends 7% smaller than in the measured structure from which it began. The calculation leaves out thermal and zero-point expansion."]}, "run_times": {"this_property": ["Our DFT code, r²SCAN+rVV10 single point with density of states (58 atoms, 60 k-points, 360-point k-mesh for the density of states): 61 s on 16 vCPUs (AMD EPYC)."]}}